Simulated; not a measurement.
{"formula": "YRh2Al3", "space_group": "P6/mmm", "property": "plasma frequency and Fermi velocity", "method": {"name": "r²SCAN", "program": "The DFT code and BoltzTraP2 26.3.1", "known_error": "In our tests on 28 metals, its plasma frequencies missed the measured ones by 13% in the median and were mostly too high, most of all in the magnets Fe and FeSn, at 1.7 and 2.6 times the measured."}, "notes": ["BoltzTraP2 interpolated the bands from 396 irreducible k-points. The sums over the Fermi surface are at 300 K, without spin–orbit coupling. The plasma frequency is Drude's, unscreened. All electrons are taken to have one mean free path λ, which isn't calculated. Correlations that make electrons heavier are left out."], "values": {"plasma_frequency_eV": 4.76, "rms_fermi_velocity_1e5_m_per_s": 5.07, "resistivity_times_mean_free_path_1e-16_ohm_m2": 12.3, "lowest_plasma_frequency_eV": 3.81, "highest_plasma_frequency_eV": 6.23, "resistivity_times_mean_free_path_along_best_axis_1e-16_ohm_m2": 8.29, "resistivity_times_mean_free_path_along_worst_axis_1e-16_ohm_m2": 16.2}, "structure": {"cell": {"a": 5.378, "c": 4.066}, "sites": [["Y", "1a", 0, 0, 0], ["Rh", "2c", "1/3", "2/3", 0], ["Al", "3g", 0.5, 0, 0.5]], "relaxed_in": "r²SCAN", "starting_structure": "a calculated one from the Alexandria database"}, "ground_state": {"method": "r²SCAN", "program": "dft", "energy_above_hull_meV_per_atom": 57, "magnetic_order": "none"}, "notes_on_the_results": {"notes": ["The plasma frequency is 3.81 eV in the ab plane and 6.23 along c, with a root mean square of 4.76. On their own k-mesh, these sums have 0.57 states per eV and atom at the Fermi level.", "The resistivity times λ is 16.2 × 10⁻¹⁶ Ω m² in the ab plane and 8.29 along c, with a harmonic mean of 12.3."]}, "run_times": {"this_property": ["r²SCAN single point with band energies, 4 runs (6 atoms, 640 k-points): from 9 s (bands at 84 k-points) to 13 s (bands at 320 k-points) on 4 vCPUs (AMD EPYC), summing to 45 s.", "r²SCAN single point with band energies (6 atoms, 640 k-points, bands at 396 k-points): 6 s on 16 vCPUs (AMD EPYC).", "BoltzTraP2, band interpolation and Boltzmann transport, 3 runs (6 atoms, 4 bands): from 6 s (84 irreducible k-points) to 7 s (396 irreducible k-points) on 4 vCPUs (AMD EPYC), summing to 20 s.", "Together these used 5.9 vCPU-minutes."]}}